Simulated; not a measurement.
{"formula": "LaCu2GaSi", "space_group": "I4mm", "property": "Bader charges", "method": {"name": "r²SCAN, with Bader's analysis of the density", "program": "our DFT code", "known_error": "In our tests on over 100 crystals, our DFT code's and VASP's mean charges of an element differed by 0.01 e in the median, and by about 0.3 e at most, in perchlorates, where our DFT code's match a calculation with all the electrons."}, "notes": ["A Bader charge is not an oxidation state: in a salt it's usually smaller, and in an alloy it also counts how the atoms share the space.", "Our own script averages the atoms' charges, and gives any maximum of the density on a bond between two like atoms of a non-metal or metalloid to those atoms.", "Electrons between the atoms, as in an electride, count as an atom's unless the density has a maximum there."], "caution": "The crystal's structure or ground state is in some doubt; see the notes after the results.", "values": {"mean_charges_e": {"La": 1.52, "Cu": -0.35, "Ga": -0.29, "Si": -0.52}, "mean_basin_volumes_Å3": {"La": 21.3, "Cu": 15.3, "Ga": 17.8, "Si": 18.8}}, "structure": {"cell": {"a": 4.211, "c": 9.985}, "sites": [["La", "2a", 0, 0, 0], ["Cu", "4b", 0, 0.5, 0.2436], ["Ga", "2a", 0, 0, 0.3747], ["Si", "2a", 0, 0, 0.6276]], "relaxed_in": "r²SCAN", "starting_structure": "a calculated one from the Open Quantum Materials Database"}, "ground_state": {"method": "r²SCAN", "program": "our DFT code", "energy_above_hull_meV_per_atom": 11, "magnetic_order": "none"}, "notes_on_the_results": {"notes": ["The remaining notes are on the crystal's structure and ground state.", "The crystal lies 11 meV per atom above another structure of this formula, one built by analogy with a form of LaCu₂GaGe, in space group P4/nmm."]}, "run_times": {"this_property": ["Our DFT code, r²SCAN single point with Bader charges (5 atoms, 972 k-points): 19 s on 4 vCPUs (AMD EPYC)."]}}